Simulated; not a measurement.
{"formula": "Ti2Ga", "space_group": "P6_3/mmc", "property": "vacancy", "of": {"defect": "Ga vacancy", "charge": 0}, "method": {"name": "r²SCAN supercell, relaxed in a fixed cell", "program": "dft", "known_error": "In 25 pure metals the vacancy's energy was 0.3 eV from the measured one on average and up to 1.1 eV off; no alloy or metallic compound was checked, and of magnetic compounds only two oxides, whose O vacancies were 0.3 and 0.9 eV too high."}, "notes": ["It is in a ferromagnetic supercell of 54 atoms that repeats every 9.5 Å.", "In the compound the chemical potential of Ga is at most its element's, and wherever it is lower, the vacancy costs less by as much.", "The remaining notes are on the crystal's structure and ground state.", "r²SCAN can give a metal moments that are too large, or that the real one lacks, and can choose the wrong order."], "caution": "The crystal's structure or ground state is in some doubt; see the notes after the results.", "values": {"formation_energy_with_its_atom_put_in_its_element_eV": 3.15, "the_same_with_no_atom_moved_eV": 3.91, "element_as": "α-Ga (space group Cmce)", "change_of_net_moment_muB": -4.1}, "structure": {"cell": {"a": 4.519, "c": 5.467}, "sites": [["Ti", "2a", 0, 0, 0], ["Ti", "2c", "1/3", "2/3", 0.25], ["Ga", "2d", "1/3", "2/3", 0.75]], "relaxed_in": "r²SCAN", "starting_structure": "a measured one from the Crystallography Open Database"}, "ground_state": {"method": "r²SCAN", "program": "dft", "energy_above_hull_meV_per_atom": 0, "magnetic_order": "ferromagnetic"}, "notes_on_the_results": {"notes": ["Relaxing moves the nearest atoms: 11 Ti by between 0.52 Å inwards and 0.11 Å outwards. The distances that shorten by 0.4 Å or more, to under 3.6 Å, are 3 Ti–Ti from 3.70 to 3.28 Å.", "A learned potential (PET-OMat) gave DFT its first guess, and found no other low minimum by pushing the atoms around this vacancy. From the undistorted crystal, DFT reached the same energy.", "The remaining notes are on the crystal's structure and ground state.", "In its magnetic order, a distortion shifts atoms by up to 0.06 Å, which is averaged out in the structure that is given."]}, "run_times": {"this_property": ["The learned potential PET-OMat, relaxations of a supercell with a vacancy (53 atoms, 1 defect position): 20 s on 16 vCPUs (Intel Xeon).", "r²SCAN relaxation in a fixed cell, 3 runs (3×3×3 k-mesh, spin-polarised): from 96 s (54 atoms, 5 steps) to 2.4 min (53 atoms, 8 steps) on 16 vCPUs (AMD EPYC), summing to 6.0 min.", "r²SCAN single point, 3 runs (spin-polarised): from 11 s (6 atoms, 1,764 k-points) to 3.4 min (53 atoms, 196 k-points) on 16 vCPUs (AMD EPYC), summing to 4.9 min.", "r²SCAN single point (6 atoms, 243 k-points, spin-polarised): 8 s on 4 vCPUs (AMD EPYC).", "Together these used 3.0 vCPU-hours.", "Its runs, timed or not, include those on the perfect crystal, but not any shared ones behind its element's energy."]}}